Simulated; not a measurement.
{"formula": "Li3TaO4", "space_group": "P2/c", "property": "vacancy", "of": {"defect": "Ta vacancy", "site": ["Ta", "4g", 0.3008, 0.3773, 0.4164], "charge": 0}, "method": {"name": "r²SCAN supercell, relaxed in a fixed cell", "program": "dft", "known_error": "In 25 pure metals the vacancy's energy was 0.3 eV from the measured one on average and up to 1.1 eV off, and five vacancies other than O's in compounds with a gap were 0.2 to 1.1 eV too low; no alloy or metallic compound was checked, and of magnetic compounds only two oxides, whose O vacancies were 0.3 and 0.9 eV too high."}, "notes": ["It is in a supercell of 192 atoms that repeats every 12.0 Å.", "In the compound the chemical potential of Ta is at most its element's, and wherever it is lower, the vacancy costs less by as much.", "Only the neutral defect was calculated, though in a crystal with a gap a charged one may cost less.", "An element's sites are numbered in the order in which the structure lists them.", "The values leave out spin–orbit coupling.", "The remaining notes are on the crystal's structure and ground state.", "In a wide-gap oxide of Ti, V, Nb, Ta, Mo or W, the gap in r²SCAN is typically 0 to 15% below the measured edge of absorption, by our tests."], "caution": "Some of these results are doubtful; see the notes after them.", "values": {"formation_energy_with_its_atom_put_in_its_element_eV": 14.62, "the_same_with_no_atom_moved_eV": 18.61, "element_as": "bcc Ta (space group Im-3m)", "change_of_net_moment_muB": 1.0}, "structure": {"cell": {"a": 6.007, "b": 5.983, "c": 12.771, "beta": 103.52}, "sites": [["Li", "2e", 0, 0.109, 0.25], ["Li", "2e", 0, 0.6668, 0.25], ["Li", "2f", 0.5, 0.6199, 0.25], ["Li", "4g", 0.1249, 0.1253, 0.5828], ["Li", "4g", 0.1739, 0.3767, 0.0915], ["Li", "4g", 0.3248, 0.125, 0.9245], ["Ta", "2f", 0.5, 0.0903, 0.25], ["Ta", "4g", 0.3008, 0.3773, 0.4164], ["O", "4g", 0.0928, 0.386, 0.9119], ["O", "4g", 0.0964, 0.1393, 0.4207], ["O", "4g", 0.2595, 0.1136, 0.7451], ["O", "4g", 0.2711, 0.3612, 0.2583], ["O", "4g", 0.4291, 0.3878, 0.5746], ["O", "4g", 0.4352, 0.1413, 0.0919]], "relaxed_in": "r²SCAN", "starting_structure": "a calculated one from the Materials Project"}, "ground_state": {"method": "r²SCAN", "program": "dft", "energy_above_hull_meV_per_atom": 0, "magnetic_order": "none"}, "notes_on_the_results": {"notes": ["Of the sites that DFT relaxed, the cheapest is Ta2.", "Relaxing moves the nearest atoms: 6 O by between 1.16 Å inwards and 0.26 Å outwards. That counts only the distance from the site, and the whole move is up to 1.64 Å. The distances that shorten by 0.4 Å or more, to under 3.6 Å, are 1 Li–Li from 2.99 to 2.56 Å, 3 Li–O from 2.43 to 1.99 Å, 2 O–O from 2.86 to 1.35 Å, 1 Li–Li from 3.33 to 2.85 Å, 1 Li–O from 3.63 to 2.56 Å, 1 O–Ta from 4.74 to 3.25 Å and 7 more, which may include new bonds.", "The crystal's gap in r²SCAN is 5.13 eV, and the vacancy leaves 2.0 electrons in it, about 0.6 eV above the valence band, and 1.0 empty states in it, about 1.3 eV above the valence band. Further filled levels lie up to about 0.3 eV above the valence band.", "Many real oxides, nitrides and halides trap a hole on one or two anions beside a cation's vacancy, and a functional without exact exchange tends to spread it. So such a vacancy's empty levels may lie much deeper in the gap, and nothing here shows that it is a shallow acceptor.", "A learned potential (PET-OMat) gave DFT its first guesses. It also pushed the atoms around this vacancy to look for other minima, and the lowest that it reached in that way led DFT to a higher form. DFT also started from the undistorted crystal, and that gave the form that counts. 12 further starting structures for DFT had a new bond or two between the vacancy's anions. Those gave no clearly lower form. Also relaxed: Ta2 from a pushed guess, 0.04 eV higher (its largest move is O's 1.64 Å, its shortest new contact is O–O at 1.33 Å and its highest filled level lies about 0.5 eV above the valence band); Ta1 from a pushed guess, 0.92 eV higher (its largest move is O's 1.21 Å, its shortest new contact is O–O at 1.23 Å and its highest filled level lies about 0.6 eV above the valence band); Ta2 from a starting structure with bonded anions, 1.08 eV higher (its largest move is O's 1.50 Å, its shortest new contact is O–O at 1.28 Å and its highest filled level lies about 0.5 eV above the valence band); Ta1 from a starting structure with bonded anions, 1.18 eV higher; Ta2 from a starting structure with bonded anions, 1.63 eV higher; Ta1 from a starting structure with bonded anions, 1.67 eV higher; Ta2 from a starting structure with bonded anions, 2.70 eV higher; Ta2 from a starting structure with bonded anions, 2.81 eV higher; Ta1 from a starting structure with bonded anions, 2.89 eV higher; Ta2 from a starting structure with bonded anions, 3.98 eV higher; Ta1 from a starting structure with bonded anions, 4.11 eV higher."]}, "run_times": {"this_property": ["Choice of a supercell: 4 s on 16 vCPUs (AMD EPYC).", "The learned potential PET-OMat, relaxations of a supercell with a vacancy (191 atoms, 2 defect positions): 4.3 min on 16 vCPUs (AMD EPYC).", "r²SCAN relaxation in a fixed cell, 33 runs (5 k-points): from 80 s (192 atoms, 6 steps) to 12 min (191 atoms, spin-polarised, 19 steps) on 16 vCPUs (AMD EPYC), summing to 2.2 h.", "r²SCAN single point, 35 runs: from 12 s (48 atoms, 48 k-points) to 3.8 min (191 atoms, 5 k-points, spin-polarised) on 16 vCPUs, summing to 77 min.", "r²SCAN single point (48 atoms, 20 k-points): 24 s on 4 vCPUs (AMD EPYC).", "Together these used 57 vCPU-hours.", "Its runs, timed or not, include those on the perfect crystal, but not any shared ones behind its element's energy."]}}